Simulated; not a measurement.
{"formula": "AgCd2AlTe4", "space_group": "I-42m", "property": "phonon spectrum", "method": {"name": "harmonic phonons by finite displacements in r²SCAN+rVV10", "program": "The DFT code for the forces and phonopy 4.13 for the interpolation, with our own scripts for the force constants and sums", "known_error": "In our tests of r²SCAN on insulators without moments, the highest optical frequency at Γ, without any longitudinal shift, was typically 1.3% from the measured one (91 crystals) and the entropy at 298 K 1.2% (62), with nine in ten within about 6 and 4%, but one soft polar mode was 30% too low."}, "notes": ["The force constants are from frozen waves at 4 distinct wavevectors, on a superlattice that is at least 12 Å across.", "The LO–TO splitting is from Born charges and ε∞ found by perturbation theory with r²SCAN.", "The optical frequencies at Γ are without the shift of the longitudinal modes.", "The sums over the modes are given whether or not the crystal survives to each temperature, and leave out anharmonicity and thermal expansion.", "An instability between the calculated wavevectors could be missed, as could a weak one to a uniform strain.", "The Debye temperature is that of a Debye spectrum with the same mean frequency, and can lie far from the usual one, which rests on the sound waves.", "The dispersion's lines are in the reciprocal axes of the conventional cell, and run from Γ up to the wave that doubles the primitive cell. A point with * is interpolated, which is least sure for the lowest branches, and can make a real mode imaginary. At ζ = 0 the longitudinal modes have their shift for that direction.", "Wavevectors q are in the reciprocal axes of the conventional cell.", "The values leave out spin–orbit coupling.", "The remaining notes are on the crystal's structure and ground state.", "r²SCAN+rVV10 puts Cu's and Ag's filled d levels too high, so such a compound's gap is typically 0.6 to 1.1 eV too narrow, and can close.", "With spin–orbit coupling a gap in r²SCAN+rVV10 is usually too narrow, so it needn't be nearer the real one than the gap without."], "structure": {"cell": {"a": 6.43, "c": 12.526}, "sites": [["Ag", "2a", 0, 0, 0], ["Cd", "4d", 0, 0.5, 0.25], ["Al", "2b", 0, 0, 0.5], ["Te", "8i", 0.2391, 0.2391, 0.3825]], "relaxed_in": "r²SCAN+rVV10", "starting_structure": "a calculated one, made by putting other elements into a structure from the Materials Project or the Crystallography Open Database and relaxing it with the learned potential PET-OMat"}, "values": {"has_imaginary_modes": false, "highest_frequency_cm-1": 317, "optical_frequencies_at_gamma_cm-1": [30, 30, 45, 53, 61, 61, 114, 114, 122, 123, 127, 139, 143, 145, 145, 149, 149, 162, 297, 304, 304], "highest_longitudinal_frequency_at_gamma_cm-1": 316, "frequencies_at_zone_boundary_cm-1": {"q = (1/2, 1/2, 0)": [27, 28, 30, 31, 35, 39, 56, 56, 94, 99, 111, 115, 125, 134, 134, 141, 144, 149, 149, 155, 160, 303, 307, 317], "q = (0, 0, 1)": [28, 28, 31, 34, 34, 43, 49, 49, 78, 91, 118, 118, 127, 135, 135, 143, 143, 150, 150, 153, 164, 309, 310, 310], "q = (1/2, 0, 1/2)": [31, 32, 38, 40, 41, 53, 58, 60, 84, 88, 107, 109, 126, 132, 138, 142, 145, 147, 153, 158, 160, 293, 310, 314]}, "dispersion_cm-1": {"(ζ, 0, 0)": {"ζ = 0": [0, 0, 0, 30, 31, 45, 53, 61, 62, 114, 118, 122, 123, 127, 139, 143, 145, 145, 149, 158, 162, 297, 304, 316], "ζ = 1/4*": [22, 24, 34, 35, 40, 42, 55, 60, 60, 107, 108, 122, 126, 131, 138, 140, 144, 148, 149, 159, 161, 294, 307, 315], "ζ = 1/2*": [31, 34, 36, 37, 43, 54, 55, 60, 78, 94, 104, 112, 124, 134, 140, 140, 144, 150, 150, 158, 160, 293, 310, 314], "ζ = 3/4*": [32, 33, 34, 37, 39, 46, 50, 56, 82, 95, 107, 113, 127, 130, 138, 143, 148, 149, 152, 154, 160, 302, 311, 312], "ζ = 1": [28, 28, 31, 34, 34, 43, 49, 49, 78, 91, 118, 118, 127, 135, 135, 143, 143, 150, 150, 153, 164, 309, 310, 310]}, "(ζ, ζ, 0)": {"ζ = 0": [0, 0, 0, 30, 31, 45, 53, 61, 62, 114, 118, 122, 123, 127, 139, 143, 145, 145, 149, 158, 162, 297, 304, 316], "ζ = 1/8*": [13, 18, 30, 31, 34, 43, 54, 59, 62, 109, 112, 123, 125, 129, 138, 141, 145, 147, 148, 159, 161, 296, 306, 315], "ζ = 1/4*": [24, 30, 33, 36, 40, 52, 53, 57, 65, 102, 110, 120, 129, 129, 136, 142, 144, 148, 150, 159, 160, 295, 310, 312], "ζ = 3/8*": [27, 29, 33, 36, 36, 43, 55, 57, 81, 103, 110, 115, 128, 132, 134, 141, 144, 147, 154, 154, 160, 300, 309, 315], "ζ = 1/2": [27, 28, 30, 31, 35, 39, 56, 56, 94, 99, 111, 115, 125, 134, 134, 141, 144, 149, 149, 155, 160, 303, 307, 317]}, "(0, 0, ζ)": {"ζ = 0": [0, 0, 0, 30, 30, 45, 53, 61, 61, 114, 114, 122, 123, 127, 143, 145, 145, 149, 149, 153, 162, 304, 304, 310], "ζ = 1/4*": [11, 11, 21, 31, 31, 43, 53, 59, 59, 115, 115, 121, 125, 126, 140, 145, 145, 149, 149, 156, 161, 305, 305, 310], "ζ = 1/2*": [21, 21, 32, 32, 39, 39, 54, 55, 55, 114, 116, 116, 125, 128, 138, 144, 144, 149, 149, 158, 160, 307, 307, 309], "ζ = 3/4*": [27, 27, 32, 32, 34, 43, 51, 51, 66, 101, 118, 118, 126, 132, 136, 144, 144, 150, 150, 155, 163, 309, 310, 310], "ζ = 1": [28, 28, 31, 34, 34, 43, 49, 49, 78, 91, 118, 118, 127, 135, 135, 143, 143, 150, 150, 153, 164, 309, 310, 310]}}, "density_of_states": {"bin_width_cm-1": 20, "percent_of_modes": [1, 19, 14, 2, 4, 10, 13, 24, 1, 0, 0, 0, 0, 0, 3, 9]}, "mean_frequency_cm-1": 123, "mean_frequency_by_element_cm-1": {"Ag": 76, "Cd": 95, "Al": 280, "Te": 109}, "debye_temperature_of_the_mean_frequency_K": 235, "widest_gap_cm-1": 128, "branch_groups": [{"branches": 21, "range_cm-1": [0, 164], "kinetic_energy_percent": {"Te": 56, "Cd": 29, "Ag": 14}}, {"branches": 3, "range_cm-1": [292, 317], "kinetic_energy_percent": {"Al": 88, "Te": 11}}], "zero_point_energy_meV_per_atom": 22.8, "vibrational_free_energy_meV_per_atom": {"50 K": 21, "100 K": 13, "200 K": -17, "298 K": -58, "600 K": -227, "1000 K": -511}, "vibrational_entropy_J_per_K_mol_atoms": {"50 K": 9.7, "100 K": 20.6, "200 K": 35.3, "298 K": 44.6, "600 K": 61.7, "1000 K": 74.4}, "isochoric_heat_capacity_J_per_K_mol_atoms": {"50 K": 12.3, "100 K": 18.9, "200 K": 22.9, "298 K": 24.0, "600 K": 24.7, "1000 K": 24.8}, "isochoric_specific_heat_at_298_K_J_per_g_K": 0.22, "mean_on_site_force_constant_N_per_m": {"Ag": 48, "Cd": 78, "Al": 134, "Te": 113}, "rms_displacement_along_one_axis_at_298_K_Å": {"Ag": 0.177, "Cd": 0.152, "Al": 0.122, "Te": 0.129}, "rms_displacement_along_one_axis_at_0_K_Å": {"Ag": 0.054, "Cd": 0.049, "Al": 0.055, "Te": 0.042}, "rms_displacement_by_axis_at_298_K_Å": {"Ag": {"c": 0.179, "perpendicular to c": 0.175}, "Cd": {"c": 0.152, "perpendicular to c": 0.153}, "Al": {"c": 0.119, "perpendicular to c": 0.124}, "Te": {"c": 0.131, "perpendicular to c": 0.128}}}, "ground_state": {"method": "r²SCAN+rVV10", "program": "dft", "energy_above_hull_meV_per_atom": 1, "magnetic_order": "none"}, "notes_on_the_results": {"notes": ["The zone's boundary is listed only where a wave doubles the cell. The softest mode there has 48% of its kinetic energy on Te, 30% on Cd and 21% on Ag. Ag moves furthest."]}, "run_times": {"this_property": ["r²SCAN+rVV10 single point (8 atoms, 128 k-points): 21 s on 4 vCPUs (AMD EPYC).", "r²SCAN+rVV10 single point, 34 runs: from 11 s (8 atoms, 128 k-points) to 43 s (16 atoms, 64 k-points) on 16 vCPUs, summing to 12 min.", "r²SCAN DFPT permittivity and Born charges with their ground state (8 atoms, 5×5×5 k-mesh, further k-points of its own for the field's response): 2.3 min on 4 vCPUs (Intel Xeon 6975P-C).", "phonopy, phonon spectrum and thermal properties from given force constants (8 atoms): 2 s on 4 vCPUs (AMD EPYC).", "phonopy, phonon density of states from given force constants (8 atoms): 1 s on 4 vCPUs (AMD EPYC).", "phonopy, phonon dispersion from given force constants (8 atoms): 1 s on 4 vCPUs (AMD EPYC).", "Together these used 3.4 vCPU-hours."]}}